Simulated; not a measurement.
{"material": "amorphous SiO₂/largely crystalline HfO₂ with an oxide layer of Hg, at 3.6×10¹⁴ cations/cm²", "family": "thinner and thicker dipole layers between amorphous silica and largely crystalline hafnia", "design": {"dopant": "Hg", "codopant": null, "share": 50, "cations": 4}, "added_cations_1e14_per_cm2": {"Hg": 3.63}, "method": "Learned potentials made this structure. NEP89 quenched the two films, and PET-MAD relaxed them, and then, with every mass set to 25 u, melted the middle of the stack at 5000 K, held it at 3200 K for 4.5 ps, cooled it to 1400 K in 9 ps and then to 100 K, and relaxed it. r²SCAN at 500 eV (PAW, Γ point, dipole correction) then relaxed it for up to 12 steps, towards 0.12 eV/Å. Atoms tagged 0 stayed where the potentials put them, and those tagged 2 moved as one body. The undoped stacks' and crystalline oxides' values were calculated beforehand in the DFT code, with the same PAW files. A threshold shift is the vacuum step of a blank, which is the same stack with a layer of HfO₂, less this stack's. The blank's layer has as many cations as this one. What HSE06 adds to the blank is taken from a blank with eight. No cell was tested for whether bonds still join the silica to the hafnia.", "check_against_measurements": "At this dose the method failed its check. With La, Al and Y, mean shifts from the blank were 0.165 V off, where predicting no shift gives 0.166, though the three came out in the measured order. From the stack with no layer, which wasn't the check's zero, they were 0.05 V off. The measured values were interpolated or scaled from other doses, and the other elements and quantities are unchecked at this one. No measured shift was compared for Hg.", "limits": "There is no silicon channel, gate metal or fixed charge, and the layer was put at the interface by hand. The potentials have no explicit long-range electrostatics. PET-MAD's energies favour large dipoles more than r²SCAN's do, so it probably exaggerates differences between layers. The slab's free faces can set its gap. The melt's height is fixed by an assumed volume for each oxide, which the added thickness mostly repeats.", "note": "This is one small glass. Its step scatters from glass to glass by 0.6 to 1.2 V, depending on the layer, so only the mean of many is a prediction. A state's shares are as the DFT code divides it among the atoms, and another division would give other shares.", "zero_of_the_shifts": "The blank only adds HfO₂ to HfO₂, which should shift nothing, yet its vacuum step lies 0.21 ± 0.05 V from that of the stack with no layer, for an unknown cause. So the zero of these shifts is unsure by about that much, and those from the blank were mostly more negative than the measured ones.", "threshold_shift_of_all_cells_V": {"mean": -0.625, "standard_error": 0.087, "cells": 96, "mean_from_the_stack_with_no_layer": -0.365}, "left_out_of_the_mean_because": "the gap was under 0.2 eV", "r2SCAN": {"vacuum_step_hafnia_less_silica_eV": -1.199, "slab_gap_eV": 0.018, "highest_filled_state_shares": {"Si": 0.03, "O": 0.84, "Hf": 0.01, "Hg": 0.12}, "lowest_empty_state_shares": {"Si": 0.0, "O": 0.95, "Hf": 0.03, "Hg": 0.01}, "threshold_shift_V": -0.379, "largest_force_left_eV_per_angstrom": 0.086, "dopants": {"Hg": {"effective_coordination_number": 2.09, "oxygen_bond_angstrom": 2.183, "share_of_its_oxygens_on_Si": 0.88, "share_of_its_oxygens_on_Hf": 0.25}}, "Si_O_Si_bridges": 42, "oxygens_on_one_Si": 13, "O_O_bonds": 0}, "structure_from_the_learned_potentials": {"cell_angstrom": [10.5, 10.5, 28.0], "elements": "Si O O O O Si O Si O O O O O O O O Si O O O O Si Si O Si Si Si Si O O O O O O O O O Si O O O Si Si O O O Si O Si Si Si Si O O Si O O O O O O O Si Si O O Si Si O Si O O O O O O O Hf O O O O O O Hf Hf Hf Hf Hf Hf Hf O O Hf Hf Hf Hf Hf Hf Hf Hf Hf Hf O O O O O Hf O O O Hf O O Hf O O O O O O O O O O O O O Hf O O Hf O O O O O Hf O O O O O Hg O O O Hg O Hg Hg", "tags": "00000110011001011111111110001000100000011011111001110100100101001111111022111212111212111222212111111221221221112122111222122212221122221112211211111111", "positions_angstrom": [[9.438, 1.567, 7.494], [3.667, 6.087, 7.653], [10.252, 8.343, 5.873], [7.912, 2.169, 7.647], [0.241, 3.894, 8.775], [0.892, 6.913, 11.575], [6.966, 9.687, 13.698], [0.986, 3.529, 7.402], [6.335, 0.138, 7.408], [6.857, 5.61, 11.538], [6.443, 0.205, 11.336], [3.45, 8.221, 9.177], [4.907, 9.695, 5.516], [0.75, 1.731, 11.287], [9.073, 8.654, 8.373], [0.286, 3.381, 13.354], [9.46, 3.889, 14.254], [7.048, 2.896, 11.254], [0.868, 5.454, 10.837], [4.422, 10.255, 12.952], [2.498, 7.169, 12.02], [6.543, 7.069, 10.87], [7.131, 9.005, 15.323], [9.492, 5.316, 15.012], [10.178, 4.965, 9.828], [6.342, 1.71, 7.763], [2.511, 9.424, 8.586], [1.383, 8.343, 6.077], [1.757, 9.572, 15.203], [2.467, 2.821, 7.524], [5.47, 8.047, 7.457], [5.261, 2.635, 6.947], [8.187, 4.12, 13.223], [9.355, 0.16, 6.713], [1.267, 4.969, 6.728], [10.402, 2.577, 6.638], [9.43, 6.233, 9.113], [3.481, 10.419, 5.928], [10.253, 1.352, 8.888], [1.705, 10.291, 9.696], [5.773, 8.133, 11.859], [2.72, 5.62, 6.407], [4.151, 1.407, 13.193], [9.06, 4.276, 10.734], [5.822, 1.796, 9.304], [5.529, 6.691, 9.634], [0.978, 1.975, 12.877], [7.583, 8.795, 6.128], [6.082, 9.27, 6.593], [6.014, 1.725, 10.907], [5.898, 9.67, 12.489], [9.347, 7.755, 9.658], [2.229, 6.995, 5.643], [9.685, 10.142, 10.908], [9.071, 9.065, 6.784], [2.196, 9.582, 5.358], [1.724, 1.772, 15.456], [1.453, 8.596, 7.683], [3.56, 4.339, 5.74], [7.969, 7.789, 10.553], [3.37, 10.364, 7.569], [0.291, 7.899, 10.401], [4.518, 7.212, 8.466], [3.714, 2.834, 6.427], [0.27, 0.69, 13.68], [0.047, 7.216, 12.892], [0.878, 0.44, 15.204], [7.779, 4.247, 11.686], [2.59, 1.828, 13.086], [0.307, 0.567, 10.227], [4.719, 2.086, 11.807], [3.457, 1.497, 5.497], [0.303, 9.809, 20.616], [3.807, 2.035, 20.824], [0.397, 3.104, 17.273], [8.903, 0.588, 18.434], [5.554, 3.436, 19.09], [7.306, 0.563, 22.204], [5.662, 5.881, 18.71], [7.302, 9.808, 20.617], [7.151, 2.841, 17.085], [9.003, 3.376, 18.939], [2.197, 3.4, 18.982], [5.554, 6.969, 22.635], [7.207, 4.512, 18.381], [3.805, 0.561, 22.203], [9.133, 2.134, 17.127], [7.315, 9.789, 18.422], [2.095, 7.226, 17.46], [2.054, 8.4, 21.1], [9.055, 3.153, 21.12], [9.052, 4.527, 22.589], [2.055, 1.713, 22.64], [9.312, 6.784, 16.37], [5.554, 8.399, 21.1], [0.142, 9.779, 18.384], [2.322, 2.142, 17.293], [5.516, 1.624, 16.532], [5.487, 7.291, 17.219], [3.937, 4.673, 18.512], [3.797, 9.983, 18.446], [7.303, 5.819, 22.214], [3.804, 5.82, 22.214], [7.478, 8.217, 17.08], [9.053, 6.968, 22.635], [5.553, 9.774, 22.567], [5.81, 8.021, 15.28], [2.052, 4.527, 22.588], [5.555, 3.151, 21.121], [4.056, 3.217, 17.019], [9.048, 8.68, 19.082], [5.661, 0.576, 18.396], [0.304, 5.819, 22.213], [6.934, 10.463, 16.201], [3.802, 4.559, 20.635], [0.305, 0.563, 22.203], [3.761, 0.689, 16.824], [5.559, 8.59, 18.929], [3.755, 8.494, 17.129], [0.303, 4.561, 20.633], [5.554, 4.528, 22.588], [7.304, 4.561, 20.634], [1.99, 8.622, 18.991], [0.304, 2.038, 20.824], [9.057, 9.772, 22.568], [2.053, 6.969, 22.633], [1.893, 0.566, 18.494], [3.804, 7.283, 20.818], [0.303, 7.282, 20.816], [9.054, 8.398, 21.1], [8.995, 5.747, 18.111], [0.703, 5.863, 16.799], [2.056, 3.152, 21.12], [9.055, 1.711, 22.642], [7.304, 7.282, 20.817], [7.306, 2.037, 20.825], [10.33, 0.38, 16.464], [8.632, 8.344, 14.946], [0.33, 4.718, 18.469], [5.557, 1.712, 22.642], [2.055, 9.774, 22.568], [2.099, 5.885, 18.914], [0.23, 8.229, 17.079], [3.799, 9.808, 20.615], [5.86, 5.294, 14.744], [6.928, 5.641, 16.495], [3.794, 6.029, 16.916], [9.084, 2.654, 15.2], [2.209, 8.502, 13.607], [4.958, 1.82, 14.534], [4.032, 5.824, 13.012], [9.295, 9.178, 12.865]]}, "structure_after_r2SCAN": {"cell_angstrom": [10.5, 10.5, 28.0], "elements": "Si O O O O Si O Si O O O O O O O O Si O O O O Si Si O Si Si Si Si O O O O O O O O O Si O O O Si Si O O O Si O Si Si Si Si O O Si O O O O O O O Si Si O O Si Si O Si O O O O O O O Hf O O O O O O Hf Hf Hf Hf Hf Hf Hf O O Hf Hf Hf Hf Hf Hf Hf Hf Hf Hf O O O O O Hf O O O Hf O O Hf O O O O O O O O O O O O O Hf O O Hf O O O O O Hf O O O O O Hg O O O Hg O Hg Hg", "tags": "00000110011001011111111110001000100000011011111001110100100101001111111022111212111212111222212111111221221221112122111222122212221122221112211211111111", "positions_angstrom": [[9.438, 1.567, 7.494], [3.667, 6.087, 7.653], [10.252, 8.343, 5.873], [7.912, 2.169, 7.647], [0.241, 3.894, 8.775], [0.883, 6.912, 11.547], [6.968, 9.69, 13.599], [0.986, 3.529, 7.402], [6.335, 0.138, 7.408], [6.846, 5.564, 11.499], [6.421, 0.15, 11.241], [3.45, 8.221, 9.177], [4.907, 9.695, 5.516], [0.768, 1.76, 11.223], [9.073, 8.654, 8.373], [0.304, 3.358, 13.292], [9.458, 3.812, 14.158], [7.072, 2.82, 11.256], [0.842, 5.45, 10.835], [4.417, 10.221, 12.877], [2.495, 7.179, 11.918], [6.534, 7.028, 10.845], [7.127, 8.966, 15.173], [9.486, 5.228, 14.944], [10.166, 4.957, 9.814], [6.342, 1.71, 7.763], [2.511, 9.424, 8.586], [1.383, 8.343, 6.077], [1.775, 9.527, 15.084], [2.467, 2.821, 7.524], [5.47, 8.047, 7.457], [5.261, 2.635, 6.947], [8.178, 4.098, 13.172], [9.355, 0.16, 6.713], [1.267, 4.969, 6.728], [10.402, 2.577, 6.638], [9.43, 6.233, 9.113], [3.481, 10.419, 5.928], [10.253, 1.352, 8.888], [1.708, 10.277, 9.709], [5.754, 8.087, 11.831], [2.72, 5.62, 6.407], [4.156, 1.372, 13.11], [9.042, 4.243, 10.687], [5.801, 1.813, 9.283], [5.524, 6.658, 9.617], [0.995, 1.954, 12.807], [7.583, 8.795, 6.128], [6.082, 9.27, 6.593], [6.017, 1.688, 10.864], [5.886, 9.631, 12.402], [9.324, 7.744, 9.645], [2.229, 6.995, 5.643], [9.682, 10.176, 10.914], [9.071, 9.065, 6.784], [2.196, 9.582, 5.358], [1.711, 1.724, 15.324], [1.453, 8.596, 7.683], [3.56, 4.339, 5.74], [7.953, 7.772, 10.546], [3.37, 10.364, 7.569], [0.249, 7.92, 10.417], [4.518, 7.212, 8.466], [3.714, 2.834, 6.427], [0.281, 0.643, 13.562], [0.058, 7.209, 12.893], [0.883, 0.381, 15.077], [7.764, 4.205, 11.631], [2.601, 1.79, 13.012], [0.325, 0.573, 10.202], [4.714, 2.058, 11.74], [3.457, 1.497, 5.497], [0.296, 9.732, 20.431], [3.8, 1.959, 20.639], [0.382, 3.033, 17.12], [8.899, 0.516, 18.301], [5.544, 3.367, 18.882], [7.299, 0.486, 22.019], [5.644, 5.816, 18.557], [7.294, 9.732, 20.432], [7.158, 2.792, 16.933], [8.995, 3.321, 18.755], [2.18, 3.351, 18.805], [5.546, 6.893, 22.45], [7.227, 4.469, 18.203], [3.798, 0.485, 22.018], [9.118, 2.057, 16.988], [7.319, 9.716, 18.261], [2.096, 7.176, 17.256], [2.047, 8.324, 20.915], [9.047, 3.077, 20.935], [9.045, 4.451, 22.404], [2.048, 1.636, 22.455], [9.283, 6.754, 16.242], [5.547, 8.323, 20.915], [0.151, 9.726, 18.222], [2.308, 2.076, 17.156], [5.512, 1.592, 16.419], [5.474, 7.216, 17.024], [3.897, 4.628, 18.334], [3.779, 9.899, 18.276], [7.296, 5.743, 22.029], [3.796, 5.743, 22.029], [7.5, 8.138, 16.899], [9.046, 6.892, 22.45], [5.545, 9.697, 22.382], [5.825, 7.96, 15.11], [2.045, 4.451, 22.404], [5.548, 3.075, 20.936], [4.042, 3.163, 16.87], [9.046, 8.593, 18.878], [5.655, 0.519, 18.28], [0.296, 5.742, 22.028], [6.925, 10.394, 16.094], [3.795, 4.483, 20.45], [0.298, 0.486, 22.018], [3.76, 0.638, 16.696], [5.56, 8.516, 18.72], [3.752, 8.43, 16.933], [0.296, 4.484, 20.448], [5.546, 4.451, 22.403], [7.297, 4.485, 20.449], [1.99, 8.551, 18.789], [0.297, 1.961, 20.639], [9.05, 9.696, 22.383], [2.046, 6.892, 22.448], [1.875, 0.498, 18.333], [3.797, 7.207, 20.633], [0.296, 7.206, 20.631], [9.047, 8.322, 20.915], [8.986, 5.706, 17.977], [0.673, 5.802, 16.633], [2.049, 3.075, 20.935], [9.048, 1.635, 22.457], [7.296, 7.206, 20.632], [7.299, 1.961, 20.64], [10.324, 0.305, 16.321], [8.635, 8.313, 14.784], [0.317, 4.645, 18.31], [5.55, 1.636, 22.457], [2.048, 9.698, 22.383], [2.086, 5.831, 18.705], [0.228, 8.174, 16.895], [3.792, 9.731, 20.43], [5.818, 5.111, 14.601], [6.912, 5.582, 16.338], [3.789, 5.962, 16.733], [9.082, 2.546, 15.059], [2.335, 8.553, 13.454], [4.976, 1.787, 14.439], [3.961, 5.721, 12.899], [9.329, 9.138, 12.783]]}, "run_times": ["melt and quench of 2 cells with the learned potential PET-MAD, 64 runs (152 atoms): 1,968 to 5,319 s each on 4 vCPUs (AMD EPYC, Intel Xeon).", "r²SCAN relaxation, 122 runs (152 atoms): 125 to 1,780 s each on 16 vCPUs (AMD EPYC, Intel Xeon).", "HSE06 single point, 4 runs (152 atoms): 335 to 426 s each on 16 vCPUs (AMD EPYC)."]}